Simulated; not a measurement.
{"formula": "AgCd2AlSe4", "space_group": "I-42m", "property": "lattice thermal conductivity", "of": {"temperature_K": 300}, "method": {"name": "the phonons' Boltzmann equation with three-phonon, four-phonon and isotope scattering, and wave-like tunnelling between branches, on forces from r²SCAN+rVV10", "program": "The DFT code, phono3py 4.13 and FourPhonon 1.3, with our own scripts for the force constants", "known_error": "In our test of r²SCAN near 300 K on 44 crystals that are bonded in three dimensions, it lay typically 13% above single crystals' measured values and 50% above polycrystals', and one in ten was off by a factor of 2."}, "notes": ["The crystal is taken as perfectly ordered, and any mixing of its elements on one kind of site, as in a solid solution, would usually lower the conductivity, and greatly if their masses differ widely.", "The conductivity is a mean over directions, for the perfect lattice as it is at 0 K, whether or not that survives to this temperature.", "The force constants were fitted to the forces in 140 randomly displaced supercells, with Born charges found by perturbation theory with r²SCAN.", "The strongest bonds set the cubic forces' share, which says little of a loosely held atom.", "The carriers' medians are weighted by the heat that each mode carries, and that of the free path needn't be the product of the other two. These medians follow whichever modes still carry the heat, so more scattering can raise them.", "Branches are counted from the lowest at each wavevector.", "The phonons' mesh has 1,210 wavevectors, and a listed mode's share of the heat is that of all its equivalent wavevectors together. The modes nearest Γ also stand for the longer waves that the mesh misses, so their shares, and those of the lowest frequencies, depend on the mesh. The four-phonon rates are sampled at random, so the lifetime and share of a mode that is scattered mostly that way can be far off.", "Tunnelling between branches is in the conductivity, and is left out of the shares of the heat and of the medians.", "The grains' walls are taken to scatter every phonon. The values by axis within one grain have the bulk crystal's tunnelling.", "Wavevectors q are in the reciprocal axes of the conventional cell.", "The remaining notes are on the crystal's structure and ground state.", "r²SCAN+rVV10 puts Cu's and Ag's filled d levels too high, so such a compound's gap is typically 0.6 to 1.1 eV too narrow, and can close."], "structure": {"cell": {"a": 6.048, "c": 11.497}, "sites": [["Ag", "2a", 0, 0, 0], ["Cd", "4d", 0, 0.5, 0.25], ["Al", "2b", 0, 0, 0.5], ["Se", "8i", 0.2317, 0.2317, 0.3836]], "relaxed_in": "r²SCAN+rVV10", "starting_structure": "a calculated one, made by putting other elements into a structure from the Materials Project or the Crystallography Open Database and relaxing it with the learned potential PET-OMat"}, "values": {"conductivity_W_per_m_K": 1.7, "conductivity_by_axis_W_per_m_K": {"a": 1.6, "b": 1.6, "c": 1.7}, "isotopically_pure_conductivity_W_per_m_K": 1.7, "conductivity_in_100_nm_grains_W_per_m_K": 0.95, "conductivity_by_axis_within_one_100_nm_grain_W_per_m_K": {"a": 0.98, "b": 0.98, "c": 0.9}, "frequency_below_which_heat_is_carried_in_100_nm_grains_cm-1": {"50%": 29, "90%": 86}, "percent_of_heat_by_the_lowest_three_branches_in_100_nm_grains": 57, "lattice_thermal_diffusivity_mm2_per_s": 1.1, "isochoric_heat_capacity_MJ_per_m3_K": 1.49, "heat_carriers": {"median_free_path_nm": 83, "median_speed_km_per_s": 1.7, "median_lifetime_ps": 42, "percent_of_heat_capacity_that_carries_half_the_heat": 0.34}, "frequency_below_which_heat_is_carried_cm-1": {"50%": 20, "90%": 62}, "percent_of_heat_by_frequency_cm-1": {"0 to 10": 18, "10 to 20": 31, "20 to 30": 22, "30 to 40": 6, "40 to 50": 6, "50 to 60": 6, "60 to 70": 3, "70 to 80": 1, "80 to 90": 2, "over 90": 5}, "percent_of_heat_by_branch": {"1": 35, "2": 26, "3": 13, "4": 2, "5": 7, "6": 7, "7 to 24": 11}, "modes_that_carry_the_most_heat": [{"branch": 1, "at": "q = (1/11, 0, 0)", "equivalent_wavevectors": 4, "frequency_cm-1": 9, "speed_km_per_s": 1.9, "lifetime_ps": 270, "percent_of_heat": 6.8}, {"branch": 2, "at": "q = (1/11, 0, 0)", "equivalent_wavevectors": 4, "frequency_cm-1": 9, "speed_km_per_s": 1.8, "lifetime_ps": 230, "percent_of_heat": 5.4}, {"branch": 3, "at": "q = (0, 0, 1/5)", "equivalent_wavevectors": 2, "frequency_cm-1": 20, "speed_km_per_s": 3.4, "lifetime_ps": 89, "percent_of_heat": 4.4}, {"branch": 1, "at": "q = (1/11, 0, 1/5)", "equivalent_wavevectors": 8, "frequency_cm-1": 10, "speed_km_per_s": 1.3, "lifetime_ps": 180, "percent_of_heat": 4.2}, {"branch": 3, "at": "q = (1/11, 0, 0)", "equivalent_wavevectors": 4, "frequency_cm-1": 18, "speed_km_per_s": 3.6, "lifetime_ps": 43, "percent_of_heat": 4.0}, {"branch": 2, "at": "q = (1/11, 0, 1/5)", "equivalent_wavevectors": 8, "frequency_cm-1": 17, "speed_km_per_s": 2.0, "lifetime_ps": 57, "percent_of_heat": 3.2}, {"branch": 1, "at": "q = (2/11, 1/11, 1/5)", "equivalent_wavevectors": 16, "frequency_cm-1": 19, "speed_km_per_s": 1.8, "lifetime_ps": 50, "percent_of_heat": 3.1}, {"branch": 1, "at": "q = (0, 0, 1/5)", "equivalent_wavevectors": 2, "frequency_cm-1": 11, "speed_km_per_s": 1.9, "lifetime_ps": 180, "percent_of_heat": 2.8}], "heat_capacity_weighted_anharmonic_linewidth_percent_of_frequency": 3.8, "cubic_forces_at_classical_thermal_displacements_percent_of_harmonic": 23, "four_phonon_percent_of_heat_carrying_phonons_scattering": 35, "tunnelling_percent_of_conductivity": 6}, "ground_state": {"method": "r²SCAN+rVV10", "program": "dft", "energy_above_hull_meV_per_atom": 0, "magnetic_order": "none"}, "notes_on_the_results": {"notes": ["The conductivity would be 61% higher without four-phonon scattering, and unchanged in the relaxation-time approximation.", "Our own correction for the longest sound waves, which phono3py's mesh samples poorly, gives 17% of the conductivity.", "Tunnelling isn't calculated again for the mean values without four-phonon scattering, with one isotope of each element and in grains, but is held at 0.10 W/(m K).", "By the fitted force constants, the lowest optical mode at Γ is 30 cm⁻¹, moving the atoms mostly perpendicular to c, with 40% of its kinetic energy on Ag, 30% on Se and 30% on Cd; and the lowest mode of the waves that double the cell, at q = (1/2, 1/2, 0), is 28 cm⁻¹, with 35% of its kinetic energy on Se, 33% on Ag and 32% on Cd. Under 40 cm⁻¹ the fit can be off by tens of cm⁻¹, and can hide a weak instability.", "A separate calculation of its harmonic spectrum, by frozen waves, found no imaginary mode at its own wavevectors."]}, "run_times": {"this_property": ["Drawing of randomly displaced supercells: 1 s on 4 vCPUs (AMD EPYC).", "r²SCAN+rVV10 single point, 116 runs: from 7 s (32 atoms, 9 k-points) to 28 s (40 atoms, 16 k-points) on 16 vCPUs (AMD EPYC), summing to 28 min.", "r²SCAN+rVV10 single point, 28 runs (24 atoms): from 18 s (9 k-points) to 35 s (12 k-points) on 4 vCPUs (AMD EPYC), summing to 13 min.", "r²SCAN DFPT permittivity and Born charges with their ground state (8 atoms, 5×5×5 k-mesh, further k-points of its own for the field's response): 47 s on 16 vCPUs (AMD EPYC).", "phono3py and FourPhonon, phonon Boltzmann transport with three-phonon scattering and randomly sampled four-phonon processes, after a fit of force constants to given forces (8 atoms, 1,210 three-phonon q-points): 2.3 min on 16 vCPUs (AMD EPYC).", "Together these used 9.1 vCPU-hours."]}}